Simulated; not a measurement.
{"formula": "Ga2BiAs", "space_group": "R3m", "property": "optical response and colour of a metal", "method": {"name": "r²SCAN+rVV10", "program": "dft", "known_error": "In our tests on 21 metals, its reflectance near 633 nm missed the measured one by 4 percentage points in the median, but by 19 to 28 in copper, TiN and AuAl₂, and in an earlier test by 38 in VN."}, "notes": ["The spectrum is that of independent particles, without local fields or spin–orbit coupling. The free electrons' damping isn't calculated, but taken as 0.1 eV. The transitions between bands are smeared by 0.1 eV, and their lifetimes, which would smooth peaks and dips, are left out.", "A reflectance is a flat surface's at normal incidence, and the colour is that of its mirror reflection in daylight. They and ε are means over polarisations. The film is free-standing and has that mean ε, and the sunlight is AM1.5G. The sphere is far smaller than the wavelength, and a value for a range is a mean over photon energy. The dip is the lowest clear local minimum from 390 to 750 nm, and its place is only rough."], "caution": "Some of these results are doubtful; see the notes after them.", "structure": {"cell": {"a": 4.228, "c": 20.827}, "sites": [["Ga", "3a", 0, 0, 0], ["Ga", "3a", 0, 0, 0.4856], ["Bi", "3a", 0, 0, 0.6167], ["As", "3a", 0, 0, 0.1174]], "relaxed_in": "r²SCAN+rVV10", "starting_structure": "a calculated one from the Materials Project"}, "values": {"unscreened_plasma_energy_of_free_electrons_eV": null, "polarisation_of_plasmon_and_onset": "none, as they are those of the mean ε", "lowest_plasmon_eV": null, "interband_onset_eV": null, "reflectance_percent": {"450 nm": 41, "550 nm": 40, "633 nm": 41, "650 nm": 42}, "permittivity_at_633_nm": {"ε1": 12, "ε2": 13}, "dip_in_reflectance": {"wavelength_nm": 560, "reflectance_percent": 40}, "interband_ε2": {"0.5 eV": 5.0, "0.75 eV": 3.4, "1 eV": 4.3, "1.25 eV": 8.0, "1.5 eV": 11, "2 eV": 13, "3 eV": 14, "5 eV": 9.3}, "colour_CIELAB": {"L*": 70, "a*": 1, "b*": 0, "C*": 1}, "sunlight_absorbed_by_an_opaque_piece_percent": 59, "daylight_through_a_10_nm_film_percent": 32, "width_of_hyperbolic_range_eV": 0.0, "absorption_of_a_small_sphere_in_water_um2_per_um3": {"400 to 700 nm": 8.6, "700 to 1350 nm": 2.5}, "mean_interband_ε2_from_800_to_2500_nm": 6.2}, "ground_state": {"method": "r²SCAN+rVV10", "program": "dft", "energy_above_hull_meV_per_atom": 79, "magnetic_order": "none"}, "notes_on_the_results": {"notes": ["In this method it is a semimetal, whose few free carriers depend on how the Fermi level is smeared. Their plasma energy comes out about 1.1 eV (1.3 across c and 0.5 along c), which is too rough to count as a value, and the plasmon gets none either.", "Up to 8 eV, the mean ε₂ of the transitions between bands has local peaks of 14 at 1.8 eV and 22 at 3.8 eV. It is already over 1 at 0.3 eV, the lowest energy that is looked at, so no onset is given.", "At 633 nm, depending on the polarisation, it reflects 40% across c and 45% along c, a contrast of 5 points.", "The absorption of a small sphere of it in water has no strong, clear peak between 0.5 and 5 eV, but rises to 57 μm² per μm³ by 5 eV. The sphere's plasmon needs ε₁ near −3.5 and a small ε₂.", "From 3.88 eV to 4.01 eV, ε₁ is negative for one polarisation and positive for another, and that is the widest of several such stretches. But to count as hyperbolic it has to be larger in size than ε₂ in both, and no such range is 0.05 eV wide. Within that stretch it comes nearest at 3.92 eV, where ε is 3.3 + 22i across c and −0.66 + 20i along c.", "The remaining notes are on the crystal's structure and ground state.", "Another structure of this formula, one from the Materials Project in space group P-4m2, lies 11 meV per atom below the crystal."]}, "run_times": {"this_property": ["r²SCAN+rVV10 single point with independent-particle optics (4 atoms, 500 k-points, 60 bands, k·p interpolation between the k-points): 37 s on 4 vCPUs (AMD EPYC)."]}}